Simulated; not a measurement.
{"material": "amorphous SiO₂/largely crystalline HfO₂ with an oxide layer of 75% Dy and 25% Ca", "family": "dipole layers between amorphous silica and largely crystalline hafnia", "design": {"dopant": "Ca", "codopant": "Dy", "share": 75}, "added_cations_1e14_per_cm2": {"Ca": 1.81, "Dy": 5.44}, "method": "Learned potentials made this structure. NEP89 quenched the two films, and PET-MAD relaxed them, and then, with every mass set to 25 u, melted the middle of the stack at 5000 K, held it at 3200 K for 4.5 ps, cooled it to 1400 K in 9 ps and then to 100 K, and relaxed it. r²SCAN in our DFT code at 500 eV (PAW, Γ point, dipole correction) then relaxed it for up to 12 steps, towards 0.12 eV/Å. Atoms tagged 0 stayed where the potentials put them, and those tagged 2 moved as one body. The undoped stacks' and crystalline oxides' values were calculated beforehand in our DFT code, with the same PAW files. A threshold shift is the vacuum step of a blank, which is the same stack with a layer of HfO₂, less this stack's. The learned potential is poor for open 4f shells, so it melted Y in place of Dy, and only the DFT relaxation tells the two apart. There Dy is trivalent, with its 4f electrons held in the core, so their levels are left out of the gap.", "check_against_measurements": "This method missed its check: for six elements, differences between mean shifts were 0.32 V off, where 0.25 was allowed and predicting no change gives 0.44. That supports a large change's direction, and not its size. The other quantities are unchecked. No measured shift was compared for Ca. Measured with Dy alone, in other stacks: about −0.25 V from a 1 nm cap, of which an unknown share reached the interface (Van Elshocht et al., Journal of Vacuum Science and Technology B 27, 209, 2009).", "limits": "There is no silicon channel, gate metal or fixed charge, and the layer was put at the interface by hand. The potentials have no explicit long-range electrostatics. PET-MAD's energies favour large dipoles more than r²SCAN's do, so it probably exaggerates differences between layers. The slab's free faces can set its gap. The melt's height is fixed by an assumed volume for each oxide, which the added thickness mostly repeats.", "note": "This is one small glass. Its step scatters from glass to glass by 0.6 to 1.2 V, depending on the layer, so only the mean of many is a prediction. A state's shares are as our DFT code divides it among the atoms, and another division would give other shares.", "caution": "Some of these results are doubtful; see the notes after them.", "zero_of_the_shifts": "The blank only adds HfO₂ to HfO₂, which should shift nothing, yet its vacuum step lies 0.26 ± 0.05 V from that of the stack with no layer, for an unknown cause. So the zero of these shifts is unsure by about that much, and those from the blank were mostly more negative than the measured ones.", "threshold_shift_of_all_cells_V": {"mean": -0.595, "standard_error": 0.078, "cells": 128, "mean_from_the_stack_with_no_layer": -0.33}, "r2SCAN": {"vacuum_step_hafnia_less_silica_eV": -1.53, "slab_gap_eV": 4.018, "highest_filled_state_shares": {"O": 0.95, "Si": 0.0, "Hf": 0.02, "Ca": 0.0, "Dy": 0.02}, "lowest_empty_state_shares": {"O": 0.39, "Si": 0.0, "Hf": 0.61, "Ca": 0.0, "Dy": 0.0}, "threshold_shift_V": -0.327, "largest_force_left_eV_per_angstrom": 0.048, "dopants": {"Ca": {"effective_coordination_number": 4.9, "oxygen_bond_angstrom": 2.361, "share_of_its_oxygens_on_Si": 0.5, "share_of_its_oxygens_on_Hf": 0.4}, "Dy": {"effective_coordination_number": 5.4, "oxygen_bond_angstrom": 2.258, "share_of_its_oxygens_on_Si": 0.26, "share_of_its_oxygens_on_Hf": 0.74}}, "Si_O_Si_bridges": 45, "oxygens_on_one_Si": 6, "O_O_bonds": 0}, "structure_from_the_learned_potentials": {"cell_angstrom": [10.5, 10.5, 29.0], "elements": "O O Si O Si O O O O O Si Si O O O O O O O Si O O Si O O O O O Si O O O O Si O Si O Si O O Si O O O Si O O O Si O Si Si Si Si Si O O O O O O O O O Si Si Si Si O Si O Si Hf O O O Hf Hf O O O O O O Hf Hf O O O O O O O O O O O O O O O Hf Hf O O Hf Hf O O Hf Hf O O O Hf O O Hf Hf Hf O Hf O O O O O Hf O O Hf Hf O Hf O O O O Hf Hf O O Hf Hf Ca Dy O O O O O O Dy O O Dy Dy Ca Dy Dy O O O", "tags": "0001001101111000001110110011010100000101011001001011111111001111100000001122122121212221211112212222221121111222212211221121211222112111121211121111111111111111111", "positions_angstrom": [[3.497, 2.172, 6.224], [4.709, 10.22, 8.552], [0.591, 2.062, 8.586], [7.311, 2.501, 8.995], [2.102, 1.363, 6.235], [1.678, 7.81, 5.127], [0.694, 1.813, 10.205], [4.083, 3.159, 11.915], [9.574, 1.588, 8.243], [8.453, 0.748, 10.586], [7.16, 3.981, 9.561], [9.694, 4.853, 11.142], [6.144, 4.22, 10.805], [1.025, 2.388, 5.569], [9.637, 4.157, 6.318], [4.038, 8.484, 5.779], [7.383, 0.137, 8.194], [5.687, 0.768, 6.384], [4.786, 7.601, 10.717], [4.635, 4.55, 11.293], [10.307, 6.112, 10.306], [10.448, 8.305, 8.86], [4.686, 1.016, 9.525], [8.674, 4.247, 10.029], [1.365, 6.654, 7.507], [8.922, 6.267, 7.938], [8.288, 7.707, 10.289], [2.325, 7.616, 9.76], [2.509, 8.99, 5.885], [6.906, 9.517, 11.698], [2.26, 10.498, 5.359], [3.38, 1.06, 10.466], [4.19, 7.248, 8.155], [8.236, 1.189, 9.062], [9.948, 6.637, 5.592], [6.011, 10.142, 7.526], [7.526, 5.428, 5.898], [3.779, 6.89, 9.666], [5.747, 3.474, 6.299], [4.391, 8.284, 13.21], [4.978, 2.168, 6.839], [8.827, 5.132, 12.437], [1.206, 2.536, 16.47], [4.911, 2.234, 8.482], [9.001, 5.64, 6.446], [6.721, 7.097, 12.428], [5.216, 6.1, 6.259], [1.629, 1.094, 7.783], [0.544, 2.228, 11.796], [0.963, 3.523, 7.946], [5.104, 7.198, 12.255], [9.449, 7.072, 9.298], [4.49, 9.75, 14.005], [3.524, 1.633, 11.982], [7.814, 8.175, 11.789], [3.806, 5.29, 10.068], [4.593, 5.665, 12.501], [1.997, 1.802, 12.53], [6.573, 4.87, 8.352], [2.074, 9.091, 7.437], [7.312, 1.343, 12.914], [5.84, 1.104, 10.656], [0.378, 3.84, 11.611], [4.237, 0.572, 13.008], [7.106, 0.617, 11.52], [6.244, 4.941, 6.745], [4.938, 7.596, 6.787], [1.471, 7.997, 8.433], [6.199, 8.6, 7.059], [1.042, 6.544, 5.908], [1.518, 5.007, 5.624], [0.704, 3.779, 6.344], [10.018, 9.36, 19.777], [4.488, 8.159, 19.85], [6.342, 6.647, 22.058], [9.842, 4.124, 21.868], [8.087, 1.112, 17.577], [8.091, 5.532, 22.35], [8.087, 9.411, 23.804], [8.114, 10.173, 20.01], [6.341, 4.122, 21.866], [8.294, 1.758, 15.76], [2.841, 6.646, 22.06], [8.133, 9.809, 16.467], [4.591, 5.532, 22.35], [1.09, 0.284, 22.336], [8.094, 6.972, 23.87], [10.342, 10.181, 17.861], [9.84, 1.403, 22.05], [5.072, 7.17, 16.112], [6.858, 7.89, 18.428], [4.626, 0.187, 20.154], [6.874, 4.798, 14.81], [4.588, 9.412, 23.808], [4.591, 6.971, 23.873], [6.243, 4.911, 17.883], [6.338, 9.375, 21.855], [4.589, 4.158, 23.819], [9.841, 6.649, 22.048], [4.589, 1.716, 23.865], [9.841, 9.378, 21.853], [6.342, 8.121, 23.441], [6.134, 4.008, 19.626], [6.708, 2.198, 18.626], [2.841, 9.372, 21.854], [9.893, 8.643, 16.53], [1.087, 6.747, 18.595], [1.116, 5.401, 20.249], [5.934, 10.242, 17.802], [1.09, 5.532, 22.349], [9.841, 8.12, 23.435], [1.092, 4.158, 23.821], [1.09, 1.715, 23.867], [1.483, 2.85, 19.456], [2.841, 8.121, 23.441], [2.84, 1.399, 22.049], [1.044, 0.19, 20.146], [6.409, 8.587, 16.555], [9.841, 2.865, 23.448], [6.34, 2.864, 23.446], [4.33, 2.918, 19.385], [4.707, 1.449, 18.069], [8.089, 4.158, 23.823], [10.2, 5.12, 17.916], [2.839, 4.122, 21.865], [1.179, 8.134, 20.092], [8.187, 7.399, 16.091], [4.589, 0.283, 22.334], [1.086, 6.971, 23.87], [6.34, 1.399, 22.052], [1.072, 1.407, 18.183], [2.889, 4.312, 19.719], [8.09, 1.716, 23.869], [2.901, 9.298, 19.627], [4.628, 2.577, 16.525], [4.63, 5.271, 20.259], [9.673, 7.739, 18.541], [1.089, 9.41, 23.807], [1.002, 4.636, 16.212], [8.09, 0.286, 22.335], [8.807, 8.351, 13.043], [0.722, 7.065, 16.41], [6.098, 9.255, 19.74], [2.84, 2.865, 23.444], [8.428, 3.212, 13.988], [2.924, 7.53, 15.872], [2.74, 5.322, 15.401], [2.878, 0.431, 18.133], [9.576, 2.058, 18.508], [2.427, 5.257, 18.012], [2.511, 8.132, 17.955], [10.077, 1.626, 12.948], [8.438, 10.495, 14.282], [5.945, 9.726, 14.763], [8.002, 4.987, 20.014], [5.061, 4.698, 15.966], [9.978, 3.837, 19.701], [1.495, 0.88, 14.68], [8.362, 6.222, 14.189], [8.086, 6.108, 18.006], [10.453, 9.785, 15.042], [9.985, 4.779, 15.005], [3.204, 9.679, 14.99]]}, "structure_after_r2SCAN": {"cell_angstrom": [10.5, 10.5, 29.0], "elements": "O O Si O Si O O O O O Si Si O O O O O O O Si O O Si O O O O O Si O O O O Si O Si O Si O O Si O O O Si O O O Si O Si Si Si Si Si O O O O O O O O O Si Si Si Si O Si O Si Hf O O O Hf Hf O O O O O O Hf Hf O O O O O O O O O O O O O O O Hf Hf O O Hf Hf O O Hf Hf O O O Hf O O Hf Hf Hf O Hf O O O O O Hf O O Hf Hf O Hf O O O O Hf Hf O O Hf Hf Ca Dy O O O O O O Dy O O Dy Dy Ca Dy Dy O O O", "tags": "0001001101111000001110110011010100000101011001001011111111001111100000001122122121212221211112212222221121111222212211221121211222112111121211121111111111111111111", "positions_angstrom": [[3.497, 2.172, 6.224], [4.709, 10.22, 8.552], [0.591, 2.062, 8.586], [7.304, 2.498, 8.992], [2.102, 1.363, 6.235], [1.678, 7.81, 5.127], [0.692, 1.842, 10.2], [4.101, 3.239, 11.868], [9.574, 1.588, 8.243], [8.447, 0.767, 10.586], [7.191, 3.984, 9.545], [9.694, 4.882, 11.08], [6.201, 4.264, 10.802], [1.025, 2.388, 5.569], [9.637, 4.157, 6.318], [4.038, 8.484, 5.779], [7.383, 0.137, 8.194], [5.687, 0.768, 6.384], [4.804, 7.663, 10.694], [4.694, 4.621, 11.282], [10.281, 6.17, 10.292], [10.448, 8.305, 8.86], [4.661, 1.024, 9.507], [8.728, 4.222, 9.952], [1.365, 6.654, 7.507], [8.922, 6.267, 7.938], [8.244, 7.789, 10.21], [2.327, 7.635, 9.762], [2.509, 8.99, 5.885], [6.876, 9.618, 11.687], [2.26, 10.498, 5.359], [3.342, 1.12, 10.42], [4.19, 7.248, 8.155], [8.236, 1.189, 9.062], [9.948, 6.637, 5.592], [6.011, 10.142, 7.526], [7.526, 5.428, 5.898], [3.787, 6.931, 9.669], [5.747, 3.474, 6.299], [4.426, 8.378, 13.17], [4.978, 2.168, 6.839], [8.769, 5.16, 12.328], [1.301, 2.796, 16.27], [4.911, 2.234, 8.482], [9.001, 5.64, 6.446], [6.77, 7.219, 12.39], [5.216, 6.1, 6.259], [1.629, 1.094, 7.783], [0.552, 2.308, 11.766], [0.963, 3.523, 7.946], [5.155, 7.282, 12.228], [9.423, 7.109, 9.275], [4.56, 9.881, 13.9], [3.525, 1.728, 11.915], [7.829, 8.304, 11.711], [3.839, 5.338, 10.074], [4.68, 5.738, 12.491], [2.01, 1.914, 12.49], [6.573, 4.87, 8.352], [2.074, 9.091, 7.437], [7.295, 1.52, 12.834], [5.804, 1.156, 10.633], [0.406, 3.916, 11.57], [4.267, 0.677, 12.91], [7.077, 0.714, 11.495], [6.244, 4.941, 6.745], [4.938, 7.596, 6.787], [1.471, 7.997, 8.433], [6.199, 8.6, 7.059], [1.042, 6.544, 5.908], [1.518, 5.007, 5.624], [0.704, 3.779, 6.344], [10.114, 9.65, 19.527], [4.559, 8.472, 19.614], [6.425, 6.998, 21.796], [9.925, 4.475, 21.606], [8.174, 1.315, 17.448], [8.175, 5.883, 22.088], [8.171, 9.762, 23.542], [8.207, 10.505, 19.684], [6.425, 4.474, 21.604], [8.404, 1.958, 15.628], [2.924, 6.997, 21.798], [8.244, 10.03, 16.288], [4.674, 5.884, 22.088], [1.173, 0.635, 22.074], [8.178, 7.323, 23.608], [10.467, 10.444, 17.624], [9.924, 1.754, 21.788], [5.163, 7.389, 15.956], [6.963, 8.143, 18.243], [4.716, 0.502, 19.895], [6.987, 5.053, 14.699], [4.672, 9.763, 23.546], [4.675, 7.322, 23.611], [6.326, 5.165, 17.657], [6.422, 9.726, 21.592], [4.673, 4.509, 23.557], [9.925, 7.0, 21.786], [4.672, 2.067, 23.603], [9.925, 9.729, 21.59], [6.425, 8.472, 23.179], [6.211, 4.29, 19.396], [6.786, 2.462, 18.417], [2.924, 9.724, 21.592], [9.988, 8.877, 16.332], [1.165, 7.032, 18.374], [1.202, 5.707, 19.998], [6.021, 10.499, 17.565], [1.173, 5.883, 22.087], [9.925, 8.471, 23.173], [1.175, 4.509, 23.559], [1.174, 2.066, 23.605], [1.574, 3.16, 19.222], [2.924, 8.472, 23.179], [2.924, 1.75, 21.787], [1.127, 0.504, 19.902], [6.515, 8.807, 16.356], [9.924, 3.216, 23.186], [6.424, 3.216, 23.184], [4.405, 3.221, 19.123], [4.8, 1.724, 17.837], [8.173, 4.509, 23.56], [10.284, 5.379, 17.696], [2.923, 4.473, 21.603], [1.264, 8.44, 19.867], [8.279, 7.638, 15.894], [4.673, 0.634, 22.072], [1.17, 7.322, 23.608], [6.424, 1.75, 21.79], [1.156, 1.701, 17.983], [2.982, 4.615, 19.467], [8.174, 2.067, 23.607], [2.978, 9.606, 19.378], [4.7, 2.838, 16.289], [4.715, 5.576, 20.0], [9.754, 8.008, 18.327], [1.173, 9.762, 23.545], [1.098, 4.886, 15.992], [8.174, 0.637, 22.073], [8.896, 8.497, 12.892], [0.802, 7.283, 16.191], [6.18, 9.544, 19.492], [2.924, 3.216, 23.182], [8.377, 3.405, 13.897], [3.013, 7.724, 15.691], [2.819, 5.54, 15.157], [2.962, 0.725, 17.886], [9.662, 2.306, 18.33], [2.524, 5.566, 17.758], [2.571, 8.421, 17.729], [10.067, 1.721, 12.899], [8.603, 10.74, 14.123], [6.028, 9.905, 14.601], [8.085, 5.288, 19.775], [5.139, 4.958, 15.766], [10.061, 4.121, 19.464], [1.648, 1.042, 14.632], [8.509, 6.415, 14.04], [8.167, 6.348, 17.771], [10.586, 9.978, 14.842], [10.069, 4.998, 14.806], [3.3, 9.852, 14.91]]}, "notes_on_the_results": {"known_limit": "Where our DFT code holds a lanthanide's 4f shell in the core, it uses pslibrary's PAW files with an added f projector. That projector was set by agreement with VASP, so a repeat in VASP isn't wholly independent. "}, "run_times": ["melt and quench of 2 cells with the learned potential PET-MAD, 64 runs (163 atoms): 2,611 to 8,496 s each on 4 vCPUs (AMD EPYC, Intel Xeon).", "r²SCAN relaxation in our DFT code, 128 runs (163 atoms): 133 to 1,072 s each on 16 vCPUs (AMD EPYC, Intel Xeon).", "HSE06 single point in our DFT code, 4 runs (163 atoms): 507 to 1,267 s each on 16 vCPUs (AMD EPYC, Intel Xeon)."]}